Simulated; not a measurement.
{"series": "Films of Cu3Sn (space group P6_3/mmc) with diffuse faces", "what_changes": "the face and the current's direction", "about": "These values are gathered from the members' own records, and the series may have further members that aren't given here. A pair of members is compared in the methods that have both. The methods disagree on it if two put it in opposite orders, each by more than any stated margin, and it's otherwise too close to tell if one is within that margin. Signs are counted likewise. A percentage is null where the mean size is within the margin. Agreement between methods doesn't show that they're right.", "quantities": [{"quantity": "the resistivity at 10 nm and 295 K, in µΩ cm", "methods_and_checks": ["Plane-wave PAW DFT, on perfect crystals, each at its functional's own 0 K lattice. Each film or square line is a flawless single crystal at 295 K, with the bulk's bands, and with walls that are assumed to scatter every electron diffusely. Grain boundaries, liners, surface states and confinement are left out, so the narrowest widths only show that model's limit. It's solved in the relaxation-time approximation, in which each state takes the transport time of the nearest patch of the Fermi surface in the bulk's full Boltzmann solution for scattering by phonons. A mean is over 192 evenly spread orientations, as for long grains in series. This model passed its lab check on elemental metals' films. With diffuse faces the main method differed from 16 measured rises in resistivity of thin single-crystal films, of 6 elemental metals and nearly all from one laboratory, by 39% on average (12 too low), where our limit for passing is 50%, and gave about half of the one magnet's. It differed from 12 less certain values by a factor of 1.5 on average. An earlier study of this model missed a stricter limit on more films. Lines are unchecked. No compound has a firm check. The indices count a conventional cell whose a, b and c are 5.52, 5.52 and 4.26 Å."], "members": [{"member": "(0001), with the current along [11-20]", "r²SCAN": 11.2, "PBEsol": 11.0, "RPBE": 13.2, "r²SCAN with spin–orbit coupling": 11.4}, {"member": "(0001), with the current at right angles to [11-20]", "r²SCAN": 11.2, "PBEsol": 11.0, "RPBE": 13.2, "r²SCAN with spin–orbit coupling": 11.4}, {"member": "(10-10), with the current along [0001]", "r²SCAN": 10.6, "PBEsol": 10.3, "RPBE": 12.1, "r²SCAN with spin–orbit coupling": 10.7}, {"member": "(10-10), with the current at right angles to [0001]", "r²SCAN": 11.6, "PBEsol": 11.3, "RPBE": 13.3, "r²SCAN with spin–orbit coupling": 11.9}, {"member": "(11-20), with the current along [0001]", "r²SCAN": 10.4, "PBEsol": 10.2, "RPBE": 12.0, "r²SCAN with spin–orbit coupling": 10.6}, {"member": "(11-20), with the current at right angles to [0001]", "r²SCAN": 13.0, "PBEsol": 12.7, "RPBE": 14.7, "r²SCAN with spin–orbit coupling": 13.2}, {"member": "(10-11), with the current along [-12-10]", "r²SCAN": 12.0, "PBEsol": 11.8, "RPBE": 13.9, "r²SCAN with spin–orbit coupling": 12.3}, {"member": "(10-11), with the current at right angles to [-12-10]", "r²SCAN": 13.0, "PBEsol": 12.7, "RPBE": 14.4, "r²SCAN with spin–orbit coupling": 13.3}], "agreement": {"margin": 0.1, "all methods": {"on_each_member's_sign": {"agree": 8, "disagree": 0}, "on_each_pair's_order": {"agree": 23, "disagree": 0, "too_close_to_tell": 5}}, "PBEsol against r²SCAN": {"on_each_member's_sign": {"agree": 8, "disagree": 0}, "on_each_pair's_order": {"agree": 25, "disagree": 0, "too_close_to_tell": 3}, "mean_difference": -0.25, "mean_absolute_difference_as_percent_of_the_mean_size": 2.2, "mean_absolute_difference_in_changes_between_members_as_percent_of_their_mean_size": 4.8}, "RPBE against r²SCAN": {"on_each_member's_sign": {"agree": 8, "disagree": 0}, "on_each_pair's_order": {"agree": 23, "disagree": 0, "too_close_to_tell": 5}, "mean_difference": 1.73, "mean_absolute_difference_as_percent_of_the_mean_size": 14.8, "mean_absolute_difference_in_changes_between_members_as_percent_of_their_mean_size": 23.0}, "r²SCAN with spin–orbit coupling against r²SCAN": {"on_each_member's_sign": {"agree": 8, "disagree": 0}, "on_each_pair's_order": {"agree": 25, "disagree": 0, "too_close_to_tell": 3}, "mean_difference": 0.225, "mean_absolute_difference_as_percent_of_the_mean_size": 1.9, "mean_absolute_difference_in_changes_between_members_as_percent_of_their_mean_size": 6.7}}}]}